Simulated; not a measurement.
{"formula": "Ca2Al2SiO7", "space_group": "P-42_1m", "property": "Bader charges", "method": {"name": "r²SCAN, with Bader's analysis of the density", "program": "our DFT code", "known_error": "In our tests on over 100 crystals, our DFT code's and VASP's mean charges of an element differed by 0.01 e in the median, and by about 0.3 e at most, in perchlorates, where our DFT code's match a calculation with all the electrons."}, "notes": ["Sites are numbered by element in the order of the structure's list, and are given only where an element's atoms differ by 0.05 e or more.", "A Bader charge is not an oxidation state: in a salt it's usually smaller, and in an alloy it also counts how the atoms share the space.", "Our own script averages the atoms' charges, and gives any maximum of the density on a bond between two like atoms of a non-metal or metalloid to those atoms.", "The remaining notes are on the crystal's structure and ground state.", "A real form can lie above another if it is made at high pressure or temperature. DFT can also misrank two forms, as r²SCAN puts rutile above anatase, and hcp Co above bcc.", "The gap in r²SCAN is typically 20 to 30% too narrow, by our tests."], "structure": {"cell": {"a": 7.605, "c": 5.121}, "sites": [["Ca", "4e", 0.1555, 0.6555, 0.4847], ["Al", "4e", 0.3556, 0.8556, 0.0262], ["Si", "2a", 0, 0, 0], ["O", "2c", 0, 0.5, 0.822], ["O", "4e", 0.3549, 0.8549, 0.6915], ["O", "8f", 0.0932, 0.151, 0.8213]], "relaxed_in": "r²SCAN", "starting_structure": "a calculated one from the Alexandria database"}, "values": {"mean_charges_e": {"Ca": 1.64, "Al": 2.55, "Si": 3.32, "O": -1.67}, "charges_of_unlike_sites_e": {"O1": -1.69, "O2": -1.62, "O3": -1.7}, "mean_basin_volumes_Å3": {"Ca": 12.3, "Al": 3.5, "Si": 2.7, "O": 16.3}}, "ground_state": {"method": "r²SCAN", "program": "our DFT code", "energy_above_hull_meV_per_atom": 23, "magnetic_order": "none"}, "notes_on_the_results": {"notes": ["The remaining notes are on the crystal's structure and ground state.", "The crystal lies 23 meV per atom above another structure of this formula, one from the Materials Project in space group P2_1."]}, "run_times": {"this_property": ["Our DFT code, r²SCAN single point with Bader charges (24 atoms, 128 k-points): 34 s on 4 vCPUs (AMD EPYC)."]}}